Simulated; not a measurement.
{"formula": "YAc2MoO6", "space_group": "P2_1/c", "property": "refractive index and optical absorption", "method": {"name": "r²SCAN+U by independent particles, moved to HSE06's gap, without excitons, local fields, phonons or spin–orbit coupling", "program": "dft", "known_error": "We have no test on magnets, and in our tests on 54 other crystals with direct gaps over 1.2 eV, it missed the refractive index measured below the gap by 3% on average."}, "notes": ["In a magnet one shift for all transitions is crude, and those within an ion's own shell, which colour many such crystals, are missing.", "Spin–orbit coupling, which is left out, may change the gap and this spectrum.", "The onsets share the error of HSE06's gap. In our one test on a magnet of a 4d or 5d metal HSE06's gap was about 2 eV wider than the measured one, and in 44 magnetic insulators of 3d metals it missed by 0.7 eV on average.", "Coordinates of k are in the reciprocal axes of the conventional cell.", "The remaining notes are on the crystal's structure and ground state.", "The gap in r²SCAN+U may be too narrow, but a U on Mo or W can also open a gap in a crystal that is really a metal.", "r²SCAN+U can choose the wrong magnetic order, or give one to a crystal that really has none."], "caution": "Some of these results are doubtful; see the notes after them.", "values": {"refractive_index_at_long_wavelengths": 2.17, "electronic_permittivity": 4.69, "refractive_index_at_589_nm": 2.23, "refractive_index_at_589_nm_by_polarisation": {"perpendicular to the ab plane": 2.22, "along b": 2.24, "along a": 2.24}, "birefringence_at_long_wavelengths": 0.021, "birefringence_at_589_nm": 0.022, "abbe_number": 24, "onset_of_direct_absorption_at_1_per_μm_eV": 3.37, "onset_above_band_gap_eV": 0.28, "onset_of_direct_absorption_at_10_per_μm_eV": 5.28, "direct_absorption_at_589_nm_per_μm": 0, "efficiency_of_an_ideal_solar_cell_0.5_μm_thick_by_direct_absorption_percent": 1.8}, "structure": {"cell": {"a": 5.915, "b": 6.042, "c": 10.266, "beta": 124.92}, "sites": [["Y", "2a", 0, 0, 0], ["Ac", "4e", 0.2618, 0.0449, 0.7505], ["Mo", "2d", 0.5, 0, 0.5], ["O", "4e", 0.1574, 0.0361, 0.256], ["O", "4e", 0.2633, 0.7006, 0.0531], ["O", "4e", 0.3545, 0.2097, 0.0521]], "relaxed_in": "r²SCAN+U (U = 2.7 eV on Mo)", "starting_structure": "a calculated one from the Alexandria database"}, "ground_state": {"method": "r²SCAN+U", "program": "dft", "energy_above_hull_meV_per_atom": 11, "magnetic_order": "antiferromagnetic"}, "notes_on_the_results": {"notes": ["Every transition is moved down by 0.36 eV, which makes the least direct gap 3.27 eV, as in HSE06. The band gap in HSE06 is 3.08 eV, and without phonons nothing is absorbed between the two.", "The transition across r²SCAN+U's least direct gap, at the zone-boundary point k = (0.5, 0.5, −0.5), is forbidden or nearly so: its Kane energy 2|p|²/m is under 0.01 eV. The first transition at that point whose mean Kane energy is 1 eV or more lies 2.22 eV higher.", "Some polarisation reaches 1 per μm at 3.30 eV, and at 3.41 eV all of them do, a spread of 0.11 eV. The first polarisation lies perpendicular to the bc plane and the last along a, 37° apart.", "Up to 10 eV, the mean ε₂, smoothed by 0.1 eV, has peaks of 0.74 at 4.6 eV and 7.4 at 7.0 eV.", "Sunlight (AM1.5G) offers 1.4 mA/cm² above the band gap of 3.08 eV, of which a film 500 nm thick on a mirror, with no reflection at its front, absorbs 0.7 by direct transitions. With only the radiative loss of a perfect absorber with that gap, a film's efficiency would be 1.8%.", "HSE06 can hold up moments and open a false gap in a compound of a 4d or 5d metal that is really a metal, as many ruthenates and molybdates are."]}, "run_times": {"this_property": ["HSE06 single point with band energies (20 atoms, 24 k-points, bands at 4 k-points, spin-polarised): 50 s on 32 vCPUs (Intel Xeon).", "PBEsol+U single point (20 atoms, 8 k-points, spin-polarised): 31 s on 4 vCPUs (Intel Xeon).", "HSE06 single point (20 atoms, 24 k-points, spin-polarised): 81 s on 16 vCPUs (Intel Xeon).", "r²SCAN+U single point with independent-particle optics, 2 runs (20 atoms, 140 k-points, spin-polarised): 2.2 min (1 k-point for the optics, 104 empty bands) and 30 min (132 empty bands, k·p interpolation between the k-points) on 16 vCPUs (Intel Xeon).", "Together these used 9.3 vCPU-hours."]}}